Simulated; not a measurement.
{"formula": "Co3Rh", "space_group": "Pmm2", "property": "orbital make-up of the electronic states", "method": {"name": "r²SCAN, with Löwdin's projections of the states", "program": "our DFT code", "known_error": "In our tests on 61 crystals, our DFT code and VASP agreed within 0.05 eV on a centre and 1 point on a share nine times in ten, but another choice of orbitals often changes a share by 10 to 60% of itself, and typically moves a centre by 0.1 eV, or by 0.3 for an early metal's d and 0.7 for a metal's p."}, "notes": ["Our DFT code projects the states on free atoms' orbitals, made orthogonal by Löwdin's method, and our own script averages over energy, so counts and shares are approximate.", "A shell's centre is the mean energy of the middle 80% of its filled states, over all its element's atoms, and its marks are the means around their 10% and 90% points. Its count includes its share of the bonds, so a formally empty shell has one too.", "Energies are from the Fermi level, and states are counted down to −12 eV. A shell may have gaps between its marks, so its centre is a mean and needn't be a level. Weight in a distant band can pull a mark far out, and the centre too.", "Densities of states are of both spins, and are converged to about 5%, except beside narrow peaks and in dips. Those at the Fermi level are averaged over about 0.1 eV, so beside a steep edge they take in its tail.", "The rest of the states lies in shells that aren't named, such as most elements' outer s, or in no orbital, as between the atoms. Most metals' empty p shells aren't projected on, so their neighbours' counts and shares take in part of that weight.", "The remaining notes are on the crystal's structure and ground state.", "r²SCAN puts the magnetic metals Cr, Fe and Co too low in energy beside many of their compounds, so one that has been made can seem unstable, most of all where that element is among its competing phases.", "r²SCAN can give a metal moments that are too large, or that the real one lacks, and can choose the wrong order."], "caution": "The crystal's structure or ground state is in some doubt; see the notes after the results.", "values": {"filled_shells": {"Co 3d": {"electrons_per_atom": 7.7, "centre_eV": -2.82, "lower_mark_eV": -5.0, "upper_mark_eV": -0.8}, "Rh 4d": {"electrons_per_atom": 8.4, "centre_eV": -3.16, "lower_mark_eV": -5.5, "upper_mark_eV": -0.9}}, "states_at_the_fermi_level_per_eV_per_atom": 0.65, "mean_states_per_eV_per_atom_in_ranges_from_the_fermi_level": {"−1.5 to 0 eV": 1.24, "−0.3 to 0 eV": 0.73, "0 to 0.3 eV": 0.75, "0 to 1.5 eV": 1.14}, "shares_at_the_fermi_level_percent": {"Co 3d": 71, "Rh 4d": 16, "the rest": 14}, "states_at_the_fermi_level_per_eV_per_atom_of_its_element": {"Co 3d": 0.61, "Rh 4d": 0.41}}, "structure": {"cell": {"a": 2.685, "b": 4.073, "c": 4.311}, "sites": [["Co", "1a", 0, 0, 0], ["Co", "1b", 0, 0.5, 0.3636], ["Co", "1c", 0.5, 0, 0.4723], ["Rh", "1d", 0.5, 0.5, 0.8586]], "relaxed_in": "r²SCAN", "starting_structure": "a calculated one from the Alexandria database"}, "ground_state": {"method": "r²SCAN", "program": "our DFT code", "energy_above_hull_meV_per_atom": 45, "magnetic_order": "ferromagnetic"}, "notes_on_the_results": {"notes": ["Within 1.5 eV of the Fermi level the density of states, per eV and atom and averaged over about 0.1 eV, is highest (1.77) at +1.25 eV. Within 1.5 eV of the Fermi level it is lowest (0.65) at the Fermi level.", "The remaining notes are on the crystal's structure and ground state.", "Another structure of this formula, one built by analogy with a form of RhIr₃, in space group Pm-3m, lies 27 meV per atom below the crystal.", "The ground state leaves out spin–orbit coupling, which is strong on Rh, and can change or remove the moments, and with them the order and any gap."]}, "run_times": {"this_property": ["Our DFT code, r²SCAN single point with density of states (4 atoms, 936 k-points, 5,760-point k-mesh for the density of states, spin-polarised): 61 s on 16 vCPUs (Intel Xeon)."]}}